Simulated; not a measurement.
{"property": "capture of carriers at a defect's level", "host": "α-Al₂O₃", "formula": "Al2O3", "space_group": "R-3c", "defect": "F on a site of O next to N on a site of O", "symbol": "F_O–N_O", "level": "(+3/+2)", "series": ["Capture at the levels of F_O–N_O in α-Al₂O₃", "Capture at the (+3/+2) level of F_O in α-Al₂O₃, alone and with a neighbouring defect", "Capture at the (+3/+2) level of N_O in α-Al₂O₃, alone and with a neighbouring defect"], "method": "Every value is calculated by DFT, and not measured, in our plane-wave PAW DFT code. Each is under its method's name: the screened hybrid HSE06; DD-r²SCAN, which is r²SCAN with a share of 1/ε∞ = 0.322 of unscreened exact exchange; the middle-range hybrid HISS; or plain r²SCAN, whose gap is too narrow. The cell has 190 sites, on r²SCAN's lattice, with one mean-value k-point and smooth cutoffs centred on 510 eV (HSE06 and HISS) and 570 eV (DD-r²SCAN and r²SCAN). Each charge's start came from a search of many sites, shapes and spins in r²SCAN and HSE06, on an earlier build. HSE06 relaxed those starts. To find two states that a downhill path joins, one charge's structure is then given the other charge and relaxed. Each method relaxed both states at those spins, and followed each along the line through the minima, with closed shells kept unpolarised. Lower electronic states were searched for at both minima's structures, and not at the other points. The points take a looser SCF tolerance than the default, which moved a test's energy by under 0.2 meV. Where the carrier leaves its orbital on the defect, the difference of the two curves is extended as a straight line. Levels have Kumagai and Oba's correction (Phys. Rev. B 89, 195205), and count from that method's own band edges. The ions beyond the cell are added, as a second vibration that a point charge displaces, to the relaxation energies, Huang–Rhys factors, light, barriers and cross-sections. Cross-sections follow Alkauskas, Yan and Van de Walle (Phys. Rev. B 90, 075202), on each method's anharmonic curves. All take HSE06's electron–phonon coupling with the bands within 26 meV of the edge, uncorrected for the cell's charge, and a point charge's Sommerfeld factor at HSE06's harmonic mean mass. That analysis is by our own code. There is no spin–orbit coupling, dispersion term, vibrational entropy or narrowing of the gap by vibrations.", "lab_check": {"result": "This kind missed most of the marks that were set before it was compared with measurements. Only its levels passed. The figures are HSE06's, mostly for Si, Ge and GaN, and no gate oxide or silicon nitride was checked.", "levels": "Passed in HSE06 and DD-r²SCAN, and missed in the other two. 55 of 57 were found, and missed by 0.13 eV on average (10% of the gap), and by up to 0.67. DD-r²SCAN's missed by 0.13, HISS's by 0.18 and r²SCAN's by 0.28. Differences within a host missed by 0.14 eV, which is 90% of their mean size, though those over 0.2 eV had the right sign in 93% of pairs. The only three in oxides (Ga₂O₃ and ZnO) were all about 0.4 eV too shallow (34 to 71% of their depth). HSE06's gaps of GaN and AlN are 8% too narrow, and the other hybrids' 5 to 16% too wide. Oxides' gaps may be further off.", "relaxation_energies": "Missed. 20 were too large by 0.17 eV on average (53% of the measured mean), as an offset and not a factor, and the other hybrids' were larger still. In GaN about 0.07 eV of that comes from how the measured ones are defined. Changes within a host were good to 28%, and those over 0.1 eV had the right sign in 96% of pairs. Ten phonon energies were 37% too low, largely as they leave out the ions beyond the cell.", "light": "Missed. All 16 energies were too low, by 0.45 eV on average (17%; DD-r²SCAN's missed by 12% and HISS's by 11%) and by up to 1.3 in ZnO, though changes over 0.2 eV within a host all had the right sign. Ten widths in GaN were within 11% on average, but their order was unreliable.", "cross_sections": "Missed badly. 30 of 44 got a value. The 16 that release under three times their relaxation energy were off by a median factor of 10, and by up to 10⁵. The other 14 were off by a median factor of about 6,000, and by up to 10¹⁰ or more, nearly all too low, as were all 7 at attractive centres.", "barriers": "Missed. The cross-sections' own had a value for only 11, which missed by 0.02 eV on average, or as much as their size. Of the 16 classical barriers on the curves, 8 were under 0.1 eV, and the rest were 0.12 to 2.3 eV. So a high barrier or a small cross-section here doesn't show that the real capture is slow."}, "known_error": "A random sample, of 69 levels of 25 defects, was repeated in HSE06 in a cell about twice as large, at one k-point. In gaps over 2 eV the levels moved by 0.3% of the gap on average, the relaxation energies by 1.5% of their mean and the barriers by 5% of theirs. In narrower gaps those were 1.3%, 7% and 27%, the last mostly in a few cases. Cross-sections typically moved under twofold, but at worst by over 10⁵ (in Ge). By the later, fuller set of those repeats, about one in nine distances between the minima, and one in seven Huang–Rhys factors, moved by 10% or more. Searching 26 crossings in all coordinates changed their barriers by about 20% of their mean, and lowered 5 by over 0.1 eV. In a small cell, VASP's HSE06 repeated 172 sums of the two relaxation energies to 0.3% of their mean in the wider gaps, and to 0.5% in the narrower. In one more it ended in another electronic state, and was 55% higher. A barrier that rests on an extended curve is rough. Searching 61 defects again, with three times the random moves, found a lower state at 7 of their 183 stable charges (4%).", "definitions": "Q is the mass-weighted distance along the straight line from the higher charge's minimum (x = 0) to the lower's (x = 1). A charge's relaxation energy is its energy at the other's structure above its own minimum. Its phonon energy is from the cell's curvature along Q about that minimum, and its Huang–Rhys factor counts the phonons in its relaxation. A barrier on the curves is the least classical energy at which the two states meet, with the carrier at its band's edge. Tunnelling or a crossing off the line can make a real activation energy far lower, and a repulsive centre's field adds to it. Marcus's is (released − λ)²/4λ, for the mean relaxation energy λ, where the two are within twofold. A capture is inverted if it releases more than the final charge's relaxation energy. Light's energies are vertical ones, between the level and that band's edge. They're given where they lie in the gap and both charges keep the carrier on the defect, and don't show that it glows. A width is at half height, for a Gaussian. It takes one vibration along the line for all those in the cell, and so is narrower than they would give wherever soft and stiff ones both take part. A cross-section is for direct capture by many phonons alone, into one final structure, and is the coefficient over √(3kT/m), with the density-of-states mass. It leaves out capture through excited or hydrogen-like states, other vibrations, Auger capture and light, so a real one can be far larger. The carrier is taken to be in its band, though many oxides trap holes by themselves. A host's atom between the sites, with an empty site beside it, has sometimes just swung aside by about 1 Å, with its bonds whole. A small v is a vacancy.", "notes_with_values_in_HSE06_unless_they_name_another_method": ["Some of these results are doubtful; see the notes after them."], "band_gap_eV": {"HSE06": 8.11, "DD-r²SCAN": 10.15, "HISS": 9.45, "r²SCAN": 7.15}, "level_above_valence_band_eV": {"HSE06": 0.74, "DD-r²SCAN": 1.85, "HISS": 1.37, "r²SCAN": -0.05}, "distance_between_the_minima_u½Å": {"HSE06": 1.68, "DD-r²SCAN": 1.71, "HISS": 1.69, "r²SCAN": 1.69}, "longest_move_of_an_atom_Å": {"HSE06": 0.26, "DD-r²SCAN": 0.26, "HISS": 0.25, "r²SCAN": 0.28}, "part_of_each_relaxation_energy_from_ions_beyond_the_cell_eV": 0.39, "states": [{"charge": 3, "net_spin_μB": 1, "structure_in_HSE06": "One F lies on a 4-fold site of O, with 4 Al at 1.91 to 2.23 Å. One N lies 0.66 Å from a 4-fold site of O, with 1 O at 1.43 Å and 3 Al at 1.95 to 2.10 Å. Those two atoms are 2.63 Å apart. Of the host's other atoms, these have drawn apart: O–Al from 1.97 to 2.89 Å.", "relaxation_is_a_rough_one_from_an_extended_curve_in": "r²SCAN", "relaxation_energy_eV": {"HSE06": 1.62, "DD-r²SCAN": 1.87, "HISS": 1.87, "r²SCAN": 1.5}, "phonon_energy_meV": {"HSE06": 65, "DD-r²SCAN": 68, "HISS": 68, "r²SCAN": 61}, "Huang_Rhys_factor": {"HSE06": 22.0, "DD-r²SCAN": 25.0, "HISS": 25.0, "r²SCAN": 22.0}}, {"charge": 2, "net_spin_μB": 0, "structure_in_HSE06": "One F lies on a 4-fold site of O, with 4 Al at 1.91 to 2.22 Å. One N lies 0.41 Å from a 4-fold site of O, with 1 O at 1.60 Å and 3 Al at 1.90 to 1.98 Å. Those two atoms are 2.76 Å apart. Of the host's other atoms, these have drawn apart: O–Al from 1.97 to 2.89 Å.", "relaxation_energy_eV": {"HSE06": 1.8, "DD-r²SCAN": 1.92, "HISS": 1.91, "r²SCAN": 1.73}, "phonon_energy_meV": {"HSE06": 64, "DD-r²SCAN": 66, "HISS": 67, "r²SCAN": 61}, "Huang_Rhys_factor": {"HSE06": 26.0, "DD-r²SCAN": 27.0, "HISS": 26.0, "r²SCAN": 25.0}}], "electron_capture": {"reaction": "F_O–N_O(+3) + e⁻ → F_O–N_O(+2)", "centre": "attractive", "energy_released_eV": {"HSE06": 7.38, "DD-r²SCAN": 8.3, "HISS": 8.07, "r²SCAN": 7.2}, "barrier_on_the_curves_eV": {"HSE06": "over 2.5", "DD-r²SCAN": "over 2.5", "HISS": "over 2.5", "r²SCAN": "over 2.5"}, "Marcus's_barrier_eV": {"HSE06": "over 2.5", "DD-r²SCAN": "over 2.5", "HISS": "over 2.5", "r²SCAN": "over 2.5"}, "emitted_light_eV": {"HSE06": 5.58, "DD-r²SCAN": 6.38, "HISS": 6.16, "r²SCAN": 5.47}, "its_width_at_0_K_eV": {"HSE06": 0.86, "DD-r²SCAN": 0.89, "HISS": 0.89, "r²SCAN": 0.86}, "doubts_on_the_cross_section": "In HSE06 the capture releases over three times its relaxation energy, where one vibration gives far too little, and other routes usually take over. An attractive centre often captures much faster through its hydrogen-like states.", "direct_multiphonon_cross_section_at_300_K_cm²": {"HSE06": "under 1e-24", "DD-r²SCAN": "under 1e-24", "HISS": "under 1e-24", "r²SCAN": "under 1e-24"}, "in_HSE06": {"coupling_eV_per_u½Å": 0.036, "coupling_taken_at": "F_O–N_O(+2)", "Sommerfeld_factor_at_300_K": 30.0}}, "hole_capture": {"reaction": "F_O–N_O(+2) + h⁺ → F_O–N_O(+3)", "centre": "repulsive", "energy_released_eV": {"HSE06": 0.74, "DD-r²SCAN": 1.85, "HISS": 1.37, "r²SCAN": -0.05}, "barrier_on_the_curves_eV": {"DD-r²SCAN": 0.0, "HISS": 0.04}, "Marcus's_barrier_eV": {"HSE06": 0.14, "DD-r²SCAN": 0.0, "HISS": 0.04, "r²SCAN": 0.43}, "absorbed_light_that_frees_the_carrier_eV": {"HSE06": 2.54, "DD-r²SCAN": 3.77, "HISS": 3.28, "r²SCAN": 1.68}, "doubts_on_the_cross_section": "A point charge overstates the repulsion of so heavy or weakly screened a carrier.", "direct_multiphonon_cross_section_at_300_K_cm²": {"HSE06": 1.8e-22, "DD-r²SCAN": 1.3e-20, "HISS": 4.3e-21, "r²SCAN": "under 1e-24"}, "its_range_among_the_hybrids_in_decades": 1.9, "in_HSE06": {"coupling_eV_per_u½Å": 0.019, "coupling_taken_at": "F_O–N_O(+3)", "Sommerfeld_factor_at_300_K": 5.9e-06, "coefficient_at_300_K_cm³_per_s": 1.4e-15, "cross_section_cm²": {"150 K": 2.7e-24, "450 K": 1.9e-21}, "its_activation_energy_near_300_K_eV": 0.15}}, "agreement_between_methods": {"the_level_lies": {"in the gap's lower half": "HSE06, DD-r²SCAN and HISS", "outside the gap": "r²SCAN"}, "the_lower_barrier_on_the_curves_is": {"the hole's": "HSE06, DD-r²SCAN, HISS and r²SCAN"}, "the_electron's_capture_is": {"inverted": "HSE06, DD-r²SCAN, HISS and r²SCAN"}, "the_hole's_capture_is": {"not inverted": "HSE06, DD-r²SCAN, HISS and r²SCAN"}, "range_of_λ_among_the_hybrids_as_percent_of_its_mean": 10}, "atoms_in_HSE06": {"orbital_that_takes_the_carrier": "By Löwdin's projections at x = 0.5 and one k-point, which can make like atoms differ, it has 63% on N1 (mostly p), 9% on O2 (mostly p), 6% on O3 (mostly p) and 6% on O1 (mostly p), and 1% on the half of the atoms that is furthest from the defect.", "bonds_and_near_distances_that_change_most_Å_from_+3_to_+2": ["Al7–N1 2.667 → 2.314", "O1–N1 1.427 → 1.597", "Al3–N1 2.092 → 1.968", "Al4–N1 2.097 → 1.977", "O3–Al8 1.910 → 1.834", "O4–Al3 1.857 → 1.926"], "columns": "atom | place at x = 0, in Å from the defect's middle | move to x = 1, in Å | moments at x = 0 and 1, in μB | Bader charges likewise", "nearest_atoms": ["F1 | 1.19 -0.50 0.25 | 0.00 0.02 -0.01 | 0.01 0.00 | -0.94 -0.95", "N1 | -1.19 0.50 -0.25 | -0.12 0.15 0.18 | 0.63 0.00 | -0.78 -1.38", "O1 | -1.73 -0.21 -1.36 | -0.01 0.00 0.02 | 0.09 0.00 | -1.07 -1.19", "Al1 | 1.99 -1.95 -0.69 | 0.00 0.01 0.00 | 0.00 0.00 | 2.60 2.60", "Al2 | -0.50 -0.61 1.20 | -0.03 0.06 -0.03 | 0.02 0.00 | 2.58 2.58", "Al3 | -0.39 2.38 -0.73 | -0.01 -0.09 0.03 | 0.02 0.00 | 2.58 2.58", "Al4 | -2.98 1.14 -1.12 | 0.04 -0.01 0.04 | 0.02 0.00 | 2.58 2.58", "Al5 | 1.96 0.98 1.61 | 0.00 0.00 -0.01 | 0.00 0.00 | 2.59 2.59", "Al6 | 2.03 0.99 -1.18 | 0.00 0.01 -0.01 | 0.00 0.00 | 2.59 2.59", "O2 | 0.37 1.06 -1.97 | 0.02 0.02 -0.04 | 0.08 0.00 | -1.66 -1.72", "O3 | -3.54 -0.29 0.27 | -0.09 -0.05 0.00 | 0.04 0.00 | -1.70 -1.72", "Al7 | -2.98 0.90 1.68 | 0.06 -0.04 -0.11 | 0.01 0.00 | 2.58 2.58", "O4 | 0.28 3.58 -1.98 | 0.01 -0.02 0.01 | 0.00 0.00 | -1.73 -1.72", "Al8 | -5.26 -0.46 1.08 | -0.01 0.00 0.00 | 0.00 0.00 | 2.59 2.59"]}, "curves_in_HSE06": {"columns": "x | Q in u½Å | the cell's energy in eV above its own minimum, of F_O–N_O(+3) | of F_O–N_O(+2). Brackets mark a point that the curve leaves out, as one charge's electrons are changing their state there or before it, and a dash one that wasn't obtained.", "points": ["-1.31 | -2.20 | 2.596 | 7.506", "-0.96 | -1.62 | 1.402 | 5.454", "-0.64 | -1.07 | 0.606 | 3.792", "-0.32 | -0.54 | 0.149 | 2.451", "0.00 | 0.00 | 0.000 | 1.403", "0.25 | 0.42 | 0.087 | 0.786", "0.50 | 0.84 | 0.339 | 0.348", "0.75 | 1.26 | 0.733 | 0.086", "1.00 | 1.68 | 1.224 | 0.000", "1.32 | 2.21 | (1.641) | 0.139", "1.66 | 2.79 | – | 0.600", "2.01 | 3.37 | – | 1.402", "2.37 | 3.98 | – | 2.606"]}, "host_crystal": {"primitive_cell_Å": ["-4.7596 0.0000 0.0000", "2.3798 -4.1219 0.0000", "-2.3798 1.3740 4.3321"], "supercell_matrix": [[-2, -3, -1], [0, 2, -1], [3, 0, -1]], "nearest_image_Å": 12.7, "means_over_directions_in_r²SCAN": {"optical_permittivity": 3.1, "static_permittivity": 10.1, "mean_longitudinal_optical_phonon_meV": 108}, "masses_of_one_band_and_valley_in_HSE06": {"electron": {"density_of_states": 0.38, "harmonic_mean": 0.38}, "hole": {"density_of_states": 2.1, "harmonic_mean": 0.9}}}, "notes_on_the_results": {"notes_with_values_in_HSE06_unless_they_name_another_method": ["The search for starts, in HSE06 or r²SCAN, met a state well under its own lowest F_O–N_O(+3), at this charge or another, in which the host had rearranged further or another defect had formed. That state wasn't taken as a start.", "This F_O–N_O(+2) lies 0.05 eV above the lowest that was found at that charge. The level between the two charges' lowest states is at 0.68 eV from the valence band's edge.", "In the search for starts this pair at +3 and +2 lay above its separated parts at every Fermi level, so there it isn't bound, and would last only while they can't move.", "In r²SCAN the level lies outside the gap, so one of the two charges would give up its carrier to a band."]}, "run_times": ["HSE06 relaxation and search for lower electronic states in our DFT code, 3 runs (190 atoms): 19 to 26 s each on one H100.", "HSE06 in our DFT code: both charges' relaxations, the points of both curves, and the searches for lower electronic states (190 atoms): 139 s on one H100.", "HSE06 relaxation of the perfect supercell, and band edges in the primitive cell, in our DFT code (190 atoms): 22 s on one H200.", "HSE06 electron–phonon couplings with the band edges in our DFT code (190 atoms): 109 s on one H100.", "DD-r²SCAN in our DFT code: both charges' relaxations, the points of both curves, and the searches for lower electronic states (190 atoms): 247 s on one H100.", "DD-r²SCAN relaxation of the perfect supercell, and band edges in the primitive cell, in our DFT code (190 atoms): 15 s on one H100.", "HISS in our DFT code: both charges' relaxations, the points of both curves, and the searches for lower electronic states (190 atoms): 218 s on one H100.", "HISS relaxation of the perfect supercell, and band edges in the primitive cell, in our DFT code (190 atoms): 28 s on one H200.", "r²SCAN in our DFT code: both charges' relaxations, the points of both curves, and the searches for lower electronic states (190 atoms): 737 s on 32 vCPUs (Intel Xeon Platinum 8488C).", "r²SCAN relaxation of the perfect supercell, and band edges in the primitive cell, in our DFT code (190 atoms): 20 s on 32 vCPUs (Intel Xeon)."]}